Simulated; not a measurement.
{"material": "ZnSe₀.₀₆₂₅Te₀.₉₃₇₅/In₀.₇₅Ga₀.₂₅As on In₀.₇₅Ga₀.₂₅As(110)", "family": "junctions between semiconductors of different families", "design": {"substrate": "In0.75Ga0.25As", "face": "110", "first": "ZnSe0.0625Te0.9375", "second": "In0.75Ga0.25As"}, "junction": "ZnSe₀.₀₆₂₅Te₀.₉₃₇₅/In₀.₇₅Ga₀.₂₅As on In₀.₇₅Ga₀.₂₅As(110)", "substrate": "In0.75Ga0.25As", "face": "110", "method": "VASP. Each layer is strained to the substrate's lattice and relaxed in r²SCAN+rVV10. Its band edges are HSE06's, plus the shift that spin–orbit coupling gives the valence edge in r²SCAN. A superlattice of the two, relaxed in r²SCAN, lines them up. An alloy's conduction edge is the centre of its lowest unfolded valley. Its valence edge comes from the centre of its cell's three top levels, split again by the standard three-band formula, with its parents' calculated splitting under this strain and the cell's own strength of spin–orbit coupling.", "check_against_measurements": {"summary": "Against 14 measured junctions between families, the barrier for holes missed by 0.38 eV on average and by up to 0.75. Ten have germanium or its tin alloy as one side, six of them from one laboratory, and all ten steps came out too large in size. Only two join a III–V to a II–VI, and both came out about 0.2 eV too small. The other two, with silicon and copper chloride, came out 0.6 eV too small, and silicon-rich layers were left out of these rules after that was seen. Ten were measured on (001), where the offset depends on the interface's make-up, and all were calculated on (110). Barriers for electrons missed by 0.34 on average, their changes were no better than predicting none, and the gaps weren't scored.", "properties": {"barrier for holes": {"bar": "missed, with values 0.38 eV off on average against a bar of 0.34, though its error in a change is 0.17 where predicting no change has 0.49", "least_change_taken_as_resolved": "0.65 eV"}}, "failed": {"barrier for electrons": "an error in a change of 0.34 eV, against a bar of 0.17 and 0.33 for predicting no change"}}, "limits": "The atoms are at rest and the interfaces abrupt. Each layer is taken as coherent and uniform, whether or not it could be grown so. This method's gaps are mostly too small, by up to about 0.3 eV in cubic III–V compounds, 0.5 in cubic II–VI ones and 0.9 in ZnO, so it can close a narrow gap that is really open. Real interfaces between families mix and dope each other, which is left out. Against the centre of the top levels in cells of 256 atoms, in r²SCAN without spin–orbit coupling, an alloy's valence edge was mostly within 0.04 eV, but up to 0.12 too low in alloys of very unlike anions, whose highest, partly localised level lay up to 0.18 above it. The small cell also mixes the valleys, so the conduction edge can lie 0.3 eV above the cell's lowest level, and is then uncertain by about 0.1.", "definition": "A barrier is the step in energy that a carrier meets in passing from the first layer into the second, as the mean of the superlattice's two interfaces. For electrons it is the second layer's conduction edge less the first's, and for holes the first layer's valence edge less the second's.", "barriers_eV": {"HSE06": {"electrons": -1.464, "holes": -0.205}, "HSE06 with spin–orbit coupling": {"electrons": -1.464, "holes": -0.064}}, "alignment_as_calculated": "of type I, with both carriers in the second layer, though its smaller barrier is near enough to zero for the method's error to change the type", "first_layer": {"material": "ZnSe0.0625Te0.9375", "cell": "one special quasirandom structure of 32 atoms", "unstrained_a_by_Vegards_law_A": 6.059, "mean_strain_in_plane_percent": -1.35, "strain_along_growth_axis_percent": 1.04, "mean_tensile_stress_in_plane_GPa": -1.4, "mean_bond_lengths_A": {"Zn–Se": 2.482, "Zn–Te": 2.618}, "band_gap_eV": {"HSE06": 2.199, "HSE06 with spin–orbit coupling": 1.948}, "HSE06_valleys_above_conduction_edge_eV": {"Γ": [0.0], "L": [0.56, 0.56, 0.34, 0.34], "X": [0.78, 0.78, 0.55], "Δ": [0.73, 0.73, 0.58]}, "splitting_of_top_two_valence_bands_from_its_parents_under_this_strain_eV": 0.095, "small_cells_own_highest_level_above_the_valence_edge_eV": 0.0, "structure_before_relaxing": {"cell_A": [[8.453, 0.0, 0.0], [0.0, 11.954, 0.0], [0.0, 0.0, 8.639]], "symbols": ["Zn", "Se", "Zn", "Te", "Zn", "Te", "Zn", "Te", "Zn", "Te", "Zn", "Te", "Zn", "Te", "Zn", "Te", "Zn", "Te", "Zn", "Te", "Zn", "Te", "Zn", "Te", "Zn", "Te", "Zn", "Te", "Zn", "Te", "Zn", "Te"], "positions_A": [[0.0, 0.0, 1.08], [0.0, 1.494, 3.24], [2.113, 2.988, 3.24], [2.113, 4.483, 1.08], [0.0, 0.0, 5.399], [0.0, 1.494, 7.559], [2.113, 2.988, 7.559], [2.113, 4.483, 5.399], [0.0, 5.977, 1.08], [0.0, 7.471, 3.24], [2.113, 8.966, 3.24], [2.113, 10.46, 1.08], [0.0, 5.977, 5.399], [0.0, 7.471, 7.559], [2.113, 8.966, 7.559], [2.113, 10.46, 5.399], [4.226, 0.0, 1.08], [4.226, 1.494, 3.24], [6.34, 2.988, 3.24], [6.34, 4.483, 1.08], [4.226, 0.0, 5.399], [4.226, 1.494, 7.559], [6.34, 2.988, 7.559], [6.34, 4.483, 5.399], [4.226, 5.977, 1.08], [4.226, 7.471, 3.24], [6.34, 8.966, 3.24], [6.34, 10.46, 1.08], [4.226, 5.977, 5.399], [4.226, 7.471, 7.559], [6.34, 8.966, 7.559], [6.34, 10.46, 5.399]]}, "structure_after_relaxing": {"cell_A": [[8.453, 0.0, 0.0], [0.0, 11.954, 0.0], [0.0, 0.0, 8.658]], "symbols": ["Zn", "Se", "Zn", "Te", "Zn", "Te", "Zn", "Te", "Zn", "Te", "Zn", "Te", "Zn", "Te", "Zn", "Te", "Zn", "Te", "Zn", "Te", "Zn", "Te", "Zn", "Te", "Zn", "Te", "Zn", "Te", "Zn", "Te", "Zn", "Te"], "positions_A": [[-0.0, 0.091, 1.18], [-0.0, 1.483, 3.246], [2.015, 2.919, 3.253], [2.096, 4.442, 1.103], [0.0, 0.091, 5.309], [-0.0, 1.466, 7.575], [2.103, 2.998, 7.582], [2.096, 4.441, 5.397], [0.0, 5.99, 1.071], [0.0, 7.46, 3.24], [2.117, 8.979, 3.254], [2.096, 10.476, 1.104], [0.0, 5.99, 5.404], [0.0, 7.466, 7.569], [2.105, 9.007, 7.582], [2.096, 10.476, 5.398], [4.226, 0.018, 1.08], [4.226, 1.494, 3.241], [6.438, 2.919, 3.253], [6.357, 4.442, 1.103], [4.226, 0.018, 5.397], [4.226, 1.484, 7.569], [6.35, 2.998, 7.582], [6.357, 4.441, 5.397], [4.226, 5.96, 1.084], [4.226, 7.45, 3.243], [6.336, 8.979, 3.254], [6.356, 10.476, 1.104], [4.226, 5.959, 5.397], [4.226, 7.459, 7.571], [6.348, 9.007, 7.582], [6.357, 10.476, 5.398]]}}, "second_layer": {"material": "In0.75Ga0.25As", "cell": "one special quasirandom structure of 32 atoms", "unstrained_a_by_Vegards_law_A": 5.977, "mean_strain_in_plane_percent": 0.0, "strain_along_growth_axis_percent": 0.06, "mean_tensile_stress_in_plane_GPa": 0.0, "mean_bond_lengths_A": {"Ga–As": 2.483, "In–As": 2.626}, "band_gap_eV": {"HSE06": 0.529, "HSE06 with spin–orbit coupling": 0.421}, "HSE06_valleys_above_conduction_edge_eV": {"Γ": [0.0], "L": [1.04, 1.05, 1.05, 1.05], "X": [1.58, 1.58, 1.51], "Δ": [1.64, 1.63, 1.57]}, "splitting_of_top_two_valence_bands_from_its_parents_under_this_strain_eV": 0.0, "small_cells_own_highest_level_above_the_valence_edge_eV": 0.012, "structure_before_relaxing": {"cell_A": [[8.453, 0.0, 0.0], [0.0, 11.954, 0.0], [0.0, 0.0, 8.453]], "symbols": ["In", "As", "In", "As", "In", "As", "In", "As", "In", "As", "In", "As", "Ga", "As", "Ga", "As", "In", "As", "In", "As", "Ga", "As", "In", "As", "In", "As", "In", "As", "Ga", "As", "In", "As"], "positions_A": [[0.0, 0.0, 1.057], [0.0, 1.494, 3.17], [2.113, 2.988, 3.17], [2.113, 4.483, 1.057], [0.0, 0.0, 5.283], [0.0, 1.494, 7.396], [2.113, 2.988, 7.396], [2.113, 4.483, 5.283], [0.0, 5.977, 1.057], [0.0, 7.471, 3.17], [2.113, 8.966, 3.17], [2.113, 10.46, 1.057], [0.0, 5.977, 5.283], [0.0, 7.471, 7.396], [2.113, 8.966, 7.396], [2.113, 10.46, 5.283], [4.226, 0.0, 1.057], [4.226, 1.494, 3.17], [6.34, 2.988, 3.17], [6.34, 4.483, 1.057], [4.226, 0.0, 5.283], [4.226, 1.494, 7.396], [6.34, 2.988, 7.396], [6.34, 4.483, 5.283], [4.226, 5.977, 1.057], [4.226, 7.471, 3.17], [6.34, 8.966, 3.17], [6.34, 10.46, 1.057], [4.226, 5.977, 5.283], [4.226, 7.471, 7.396], [6.34, 8.966, 7.396], [6.34, 10.46, 5.283]]}, "structure_after_relaxing": {"cell_A": [[8.453, 0.0, 0.0], [0.0, 11.954, 0.0], [0.0, 0.0, 8.458]], "symbols": ["In", "As", "In", "As", "In", "As", "In", "As", "In", "As", "In", "As", "Ga", "As", "Ga", "As", "In", "As", "In", "As", "Ga", "As", "In", "As", "In", "As", "In", "As", "Ga", "As", "In", "As"], "positions_A": [[0.023, -0.037, 1.038], [0.007, 1.491, 3.179], [2.132, 3.008, 3.233], [2.123, 4.453, 1.059], [0.019, -0.023, 5.303], [-0.001, 1.521, 7.393], [2.134, 3.016, 7.342], [2.114, 4.654, 5.287], [0.018, 6.006, 1.035], [0.001, 7.415, 3.274], [2.131, 8.942, 3.219], [2.116, 10.312, 0.953], [0.021, 6.022, 5.301], [0.097, 7.501, 7.29], [2.135, 8.937, 7.339], [2.208, 10.459, 5.379], [4.206, -0.036, 1.041], [4.212, 1.402, 3.282], [6.316, 3.016, 3.237], [6.33, 4.482, 1.053], [4.206, -0.022, 5.308], [4.226, 1.431, 7.295], [6.317, 3.022, 7.346], [6.34, 4.684, 5.304], [4.21, 6.001, 1.036], [4.225, 7.384, 3.267], [6.322, 8.94, 3.231], [6.341, 10.401, 1.06], [4.207, 6.014, 5.303], [4.133, 7.471, 7.303], [6.324, 8.94, 7.346], [6.24, 10.55, 5.289]]}}, "superlattice_before_relaxing": {"cell_A": [[8.453, 0.0, 0.0], [0.0, 11.954, 0.0], [0.0, 0.0, 34.231]], "symbols": ["Zn", "Se", "Zn", "Te", "Zn", "Te", "Zn", "Te", "Zn", "Te", "Zn", "Te", "Zn", "Te", "Zn", "Te", "Zn", "Te", "Zn", "Te", "Zn", "Te", "Zn", "Te", "Zn", "Te", "Zn", "Te", "Zn", "Te", "Zn", "Te", "Zn", "Se", "Zn", "Te", "Zn", "Te", "Zn", "Te", "Zn", "Te", "Zn", "Te", "Zn", "Te", "Zn", "Te", "Zn", "Te", "Zn", "Te", "Zn", "Te", "Zn", "Te", "Zn", "Te", "Zn", "Te", "Zn", "Te", "Zn", "Te", "In", "As", "In", "As", "In", "As", "In", "As", "In", "As", "In", "As", "Ga", "As", "Ga", "As", "In", "As", "In", "As", "Ga", "As", "In", "As", "In", "As", "In", "As", "Ga", "As", "In", "As", "In", "As", "In", "As", "In", "As", "In", "As", "In", "As", "In", "As", "Ga", "As", "Ga", "As", "In", "As", "In", "As", "Ga", "As", "In", "As", "In", "As", "In", "As", "Ga", "As", "In", "As"], "positions_A": [[8.453, 0.091, 1.18], [8.453, 1.483, 3.246], [2.015, 2.919, 3.253], [2.096, 4.442, 1.103], [8.453, 0.091, 5.309], [8.453, 1.466, 7.575], [2.103, 2.998, 7.582], [2.096, 4.441, 5.397], [8.453, 5.99, 1.071], [8.453, 7.46, 3.24], [2.117, 8.979, 3.254], [2.096, 10.476, 1.104], [8.453, 5.99, 5.404], [8.453, 7.466, 7.569], [2.105, 9.007, 7.582], [2.096, 10.476, 5.398], [4.226, 0.018, 1.08], [4.226, 1.494, 3.241], [6.438, 2.919, 3.253], [6.357, 4.442, 1.103], [4.226, 0.018, 5.397], [4.226, 1.484, 7.569], [6.35, 2.998, 7.582], [6.357, 4.441, 5.397], [4.226, 5.96, 1.084], [4.226, 7.45, 3.243], [6.336, 8.979, 3.254], [6.356, 10.476, 1.104], [4.226, 5.959, 5.397], [4.226, 7.459, 7.571], [6.348, 9.007, 7.582], [6.357, 10.476, 5.398], [8.453, 0.091, 9.838], [8.453, 1.483, 11.904], [2.015, 2.919, 11.91], [2.096, 4.442, 9.76], [8.453, 0.091, 13.967], [8.453, 1.466, 16.233], [2.103, 2.998, 16.239], [2.096, 4.441, 14.055], [8.453, 5.99, 9.728], [8.453, 7.46, 11.897], [2.117, 8.979, 11.911], [2.096, 10.476, 9.761], [8.453, 5.99, 14.062], [8.453, 7.466, 16.226], [2.105, 9.007, 16.24], [2.096, 10.476, 14.056], [4.226, 0.018, 9.737], [4.226, 1.494, 11.898], [6.438, 2.919, 11.91], [6.357, 4.442, 9.76], [4.226, 0.018, 14.055], [4.226, 1.484, 16.227], [6.35, 2.998, 16.239], [6.357, 4.441, 14.055], [4.226, 5.96, 9.742], [4.226, 7.45, 11.9], [6.336, 8.979, 11.911], [6.356, 10.476, 9.761], [4.226, 5.959, 14.055], [4.226, 7.459, 16.229], [6.348, 9.007, 16.24], [6.357, 10.476, 14.056], [0.023, 11.917, 18.353], [0.007, 1.491, 20.494], [2.132, 3.008, 20.548], [2.123, 4.453, 18.374], [0.019, 11.931, 22.619], [8.452, 1.521, 24.709], [2.134, 3.016, 24.657], [2.114, 4.654, 22.602], [0.018, 6.006, 18.35], [0.001, 7.415, 20.59], [2.131, 8.942, 20.535], [2.116, 10.312, 18.268], [0.021, 6.022, 22.617], [0.097, 7.501, 24.606], [2.135, 8.937, 24.654], [2.208, 10.459, 22.694], [4.206, 11.918, 18.356], [4.212, 1.402, 20.597], [6.316, 3.016, 20.552], [6.33, 4.482, 18.369], [4.206, 11.932, 22.623], [4.226, 1.431, 24.61], [6.317, 3.022, 24.661], [6.34, 4.684, 22.619], [4.21, 6.001, 18.352], [4.225, 7.384, 20.582], [6.322, 8.94, 20.546], [6.341, 10.401, 18.375], [4.207, 6.014, 22.618], [4.133, 7.471, 24.618], [6.324, 8.94, 24.661], [6.24, 10.55, 22.604], [0.023, 11.917, 26.811], [0.007, 1.491, 28.952], [2.132, 3.008, 29.006], [2.123, 4.453, 26.832], [0.019, 11.931, 31.076], [8.452, 1.521, 33.167], [2.134, 3.016, 33.115], [2.114, 4.654, 31.06], [0.018, 6.006, 26.808], [0.001, 7.415, 29.047], [2.131, 8.942, 28.993], [2.116, 10.312, 26.726], [0.021, 6.022, 31.074], [0.097, 7.501, 33.063], [2.135, 8.937, 33.112], [2.208, 10.459, 31.152], [4.206, 11.918, 26.814], [4.212, 1.402, 29.055], [6.316, 3.016, 29.01], [6.33, 4.482, 26.826], [4.206, 11.932, 31.081], [4.226, 1.431, 33.068], [6.317, 3.022, 33.119], [6.34, 4.684, 31.077], [4.21, 6.001, 26.809], [4.225, 7.384, 29.04], [6.322, 8.94, 29.004], [6.341, 10.401, 26.833], [4.207, 6.014, 31.076], [4.133, 7.471, 33.076], [6.324, 8.94, 33.119], [6.24, 10.55, 31.062]]}, "superlattice_after_relaxing": {"cell_A": [[8.453, 0.0, 0.0], [0.0, 11.954, 0.0], [0.0, 0.0, 34.231]], "symbols": ["Zn", "Se", "Zn", "Te", "Zn", "Te", "Zn", "Te", "Zn", "Te", "Zn", "Te", "Zn", "Te", "Zn", "Te", "Zn", "Te", "Zn", "Te", "Zn", "Te", "Zn", "Te", "Zn", "Te", "Zn", "Te", "Zn", "Te", "Zn", "Te", "Zn", "Se", "Zn", "Te", "Zn", "Te", "Zn", "Te", "Zn", "Te", "Zn", "Te", "Zn", "Te", "Zn", "Te", "Zn", "Te", "Zn", "Te", "Zn", "Te", "Zn", "Te", "Zn", "Te", "Zn", "Te", "Zn", "Te", "Zn", "Te", "In", "As", "In", "As", "In", "As", "In", "As", "In", "As", "In", "As", "Ga", "As", "Ga", "As", "In", "As", "In", "As", "Ga", "As", "In", "As", "In", "As", "In", "As", "Ga", "As", "In", "As", "In", "As", "In", "As", "In", "As", "In", "As", "In", "As", "In", "As", "Ga", "As", "Ga", "As", "In", "As", "In", "As", "Ga", "As", "In", "As", "In", "As", "In", "As", "Ga", "As", "In", "As"], "positions_A": [[8.475, 0.15, 1.109], [8.455, 1.49, 3.226], [2.018, 2.919, 3.268], [2.099, 4.507, 1.171], [8.453, 0.112, 5.287], [8.454, 1.491, 7.546], [2.107, 3.017, 7.565], [2.1, 4.461, 5.387], [8.481, 6.112, 0.916], [8.454, 7.476, 3.188], [2.114, 9.0, 3.216], [2.099, 10.435, 1.011], [8.451, 6.003, 5.357], [8.45, 7.474, 7.533], [2.1, 9.02, 7.545], [2.095, 10.498, 5.36], [4.208, 0.066, 0.922], [4.221, 1.485, 3.159], [6.432, 2.929, 3.226], [6.356, 4.553, 1.136], [4.226, 0.04, 5.347], [4.225, 1.496, 7.535], [6.346, 3.016, 7.558], [6.352, 4.452, 5.37], [4.203, 6.072, 0.986], [4.226, 7.481, 3.215], [6.34, 8.996, 3.271], [6.358, 10.523, 1.145], [4.228, 5.981, 5.362], [4.224, 7.475, 7.54], [6.348, 9.017, 7.562], [6.357, 10.501, 5.396], [8.453, 0.103, 9.792], [8.452, 1.505, 11.845], [2.019, 2.936, 11.887], [2.098, 4.461, 9.742], [8.454, 0.101, 13.884], [8.451, 1.516, 16.114], [2.103, 3.068, 16.283], [2.095, 4.446, 14.039], [8.452, 6.007, 9.707], [8.452, 7.476, 11.878], [2.115, 9.0, 11.892], [2.095, 10.486, 9.73], [8.452, 5.997, 14.038], [8.453, 7.506, 16.19], [2.105, 9.076, 16.294], [2.09, 10.486, 14.047], [4.225, 0.03, 9.711], [4.225, 1.504, 11.876], [6.432, 2.937, 11.888], [6.353, 4.461, 9.738], [4.224, 0.022, 14.03], [4.224, 1.521, 16.196], [6.347, 3.068, 16.294], [6.356, 4.446, 14.045], [4.225, 5.981, 9.715], [4.225, 7.471, 11.868], [6.336, 8.998, 11.891], [6.356, 10.489, 9.738], [4.225, 5.956, 14.002], [4.226, 7.516, 16.133], [6.348, 9.073, 16.264], [6.36, 10.492, 14.034], [-0.005, 11.858, 18.464], [0.001, 1.504, 20.534], [2.132, 3.019, 20.517], [2.116, 4.389, 18.291], [0.019, 11.914, 22.647], [8.452, 1.499, 24.744], [2.132, 2.998, 24.661], [2.112, 4.639, 22.603], [-0.004, 5.872, 18.527], [-0.002, 7.413, 20.648], [2.132, 8.935, 20.56], [2.116, 10.353, 18.347], [0.022, 6.016, 22.665], [0.099, 7.488, 24.648], [2.136, 8.925, 24.687], [2.21, 10.439, 22.728], [4.227, 11.864, 18.542], [4.216, 1.423, 20.689], [6.314, 3.022, 20.566], [6.333, 4.374, 18.316], [4.208, 11.914, 22.679], [4.228, 1.417, 24.655], [6.32, 3.005, 24.674], [6.34, 4.678, 22.641], [4.227, 5.882, 18.465], [4.225, 7.369, 20.614], [6.317, 8.936, 20.509], [6.332, 10.354, 18.307], [4.205, 6.005, 22.656], [4.134, 7.457, 24.658], [6.327, 8.927, 24.67], [6.24, 10.524, 22.598], [0.023, 11.907, 26.864], [0.008, 1.46, 29.029], [2.13, 2.988, 29.02], [2.124, 4.43, 26.844], [0.019, 11.919, 31.189], [8.454, 1.474, 33.316], [2.127, 2.939, 33.05], [2.115, 4.646, 31.067], [0.02, 5.984, 26.84], [0.001, 7.397, 29.071], [2.131, 8.924, 29.001], [2.116, 10.304, 26.752], [0.021, 6.016, 31.104], [0.101, 7.445, 33.114], [2.139, 8.851, 33.03], [2.213, 10.445, 31.152], [4.209, 11.904, 26.852], [4.214, 1.385, 29.085], [6.321, 2.995, 29.022], [6.333, 4.462, 26.842], [4.209, 11.928, 31.12], [4.226, 1.387, 33.122], [6.328, 2.94, 33.042], [6.342, 4.674, 31.08], [4.212, 5.98, 26.848], [4.227, 7.367, 29.079], [6.324, 8.927, 29.017], [6.343, 10.387, 26.846], [4.209, 6.01, 31.13], [4.132, 7.396, 33.176], [6.324, 8.853, 33.07], [6.24, 10.535, 31.081]]}, "run_times": ["r²SCAN+rVV10 relaxation of a strained layer in VASP, 2 runs (32 atoms): 1,818 to 1,889 s each on 16 vCPUs (Intel Xeon).", "r²SCAN and HSE06 levels of a strained layer in VASP, 2 runs (32 atoms): 2,028 to 2,680 s each on 16 vCPUs (AMD EPYC).", "r²SCAN levels of a strained layer, without and with spin–orbit coupling, in VASP, 2 runs (32 atoms): 712 to 1,047 s each on 16 vCPUs (AMD EPYC, Intel Xeon).", "r²SCAN relaxation of the superlattice in VASP (128 atoms): 2,164 s on 60 vCPUs (Intel Xeon)."]}